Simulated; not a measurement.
{"formula": "GaMoO3", "space_group": "C2/c", "property": "Bader charges", "method": {"name": "r²SCAN+U (U = 2.7 eV on Mo), with Bader's analysis of the density", "program": "our DFT code", "known_error": "In our tests on over 100 crystals, our DFT code's and VASP's mean charges of an element differed by 0.01 e in the median, and by about 0.3 e at most, in perchlorates, where our DFT code's match a calculation with all the electrons."}, "notes": ["A Bader charge is not an oxidation state: in a salt it's usually smaller, and in an alloy it also counts how the atoms share the space.", "Our own script averages the atoms' charges, and gives any maximum of the density on a bond between two like atoms of a non-metal or metalloid to those atoms.", "The remaining notes are on the crystal's structure and ground state.", "The gap in r²SCAN+U may be too narrow, but a U on Mo or W can also open a gap in a crystal that is really a metal.", "r²SCAN+U can choose the wrong magnetic order, or give one to a crystal that really has none."], "caution": "The crystal's structure or ground state is in some doubt; see the notes after the results.", "structure": {"cell": {"a": 10.967, "b": 9.061, "c": 5.73, "beta": 114.02}, "sites": [["Ga", "8f", 0.2029, 0.0814, 0.1859], ["Mo", "4e", 0, 0.4068, 0.25], ["Mo", "4e", 0, 0.7631, 0.25], ["O", "8f", 0.1081, 0.2515, 0.1519], ["O", "8f", 0.1114, 0.4129, 0.6647], ["O", "8f", 0.1476, 0.0665, 0.8333]], "relaxed_in": "r²SCAN+U (U = 2.7 eV on Mo)", "starting_structure": "a calculated one from the Alexandria database"}, "values": {"mean_charges_e": {"Ga": 1.95, "Mo": 1.98, "O": -1.31}, "mean_basin_volumes_Å3": {"Ga": 9.1, "Mo": 13.1, "O": 14.3}}, "ground_state": {"method": "r²SCAN+U", "program": "our DFT code", "energy_above_hull_meV_per_atom": 92, "magnetic_order": "antiferromagnetic"}, "notes_on_the_results": {"notes": ["The remaining notes are on the crystal's structure and ground state.", "The crystal lies 92 meV per atom above another structure of this formula, one from our own calculations in space group C2/m.", "In its magnetic order, a distortion strains the crystal by up to 0.8% and shifts atoms by up to 0.03 Å, which is averaged out in the structure that is given.", "A U works against bonds between atoms of Mo or W, and favours moments in their place: in our tests with r²SCAN, it removed the pairs of MoO₂'s measured structure, and took the real La₂Mo₂O₇ from 9 to 67 meV per atom above the hull. Here such atoms have moments and lie near enough to bond, so those moments, the structure and any gap may be false, and the crystal may seem more stable than it is."]}, "run_times": {"this_property": ["Our DFT code, r²SCAN+U single point with Bader charges (40 atoms, 72 k-points, spin-polarised): 71 s on 16 vCPUs (AMD EPYC)."]}}